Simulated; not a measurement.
{"formula": "Gd2Te4SO14", "space_group": "P-1", "property": "relaxed structure and formation energy", "method": {"name": "r²SCAN", "program": "our DFT code", "known_error": "On oxides and halides in our tests, it missed measured formation enthalpies by 0.07 eV per atom and volumes by 1% on average. Its competing phases and elements may have used any of our builds. Put on one zero, their energies agreed within 0.13 meV per atom in nine of ten, but about one magnetic run in fifty ended in another state."}, "notes": ["The values with spin–orbit coupling rest on a further run, with no atom moved and the spins started along c. All the others leave it out. In our tests on six compounds, our DFT code and VASP differed by 0.01 eV per atom on average in the coupling's effect on the formation energy.", "The hull is built from a list of measured and predicted phases of these elements, in the same method. Most of those were relaxed by a learned potential and then loosely by DFT, which in a few left the potential's cell as it was.", "A label such as Gd1 counts that element's sites, in the structure's order.", "Our list of phases has no other structure of this formula, so none was compared.", "The gap in r²SCAN is typically 20 to 30% too narrow, by our tests.", "r²SCAN can choose the wrong magnetic order, or give one to a crystal that really has none."], "caution": "Some of these results are doubtful; see the notes after them.", "values": {"formation_energy_eV_per_atom": -1.893, "energy_above_hull_meV_per_atom": 0, "cohesive_energy_eV_per_atom": 4.74, "band_gap_eV": 3.97, "gap_is_direct": false, "least_direct_gap_eV": 3.99, "density_g_per_cm3": 5.79, "volume_Å3_per_atom": 14.76, "magnetic_order": "ferrimagnetic", "kind_of_order_is_decided_in_this_method": false, "net_moment_μB_per_formula_unit": 0.0, "formation_energy_with_spin_orbit_eV_per_atom": -1.882, "band_gap_with_spin_orbit_eV": 3.93, "dimensions_of_bonding": 3, "is_polar": false, "nearest_neighbours_Å": {"S–O": 1.47, "Te–O": 1.84, "Gd–O": 2.19}, "neighbours": {"Gd1": "9 O (8 at 2.34 to 2.50 and 1 at 2.82 Å)", "Gd2": "7 O at 2.19 to 2.49 Å [distorted GdO₇ pentagonal bipyramid; 1 more O at 3.30 Å]", "Te1 and Te2": "4 O (3 at 1.84 to 2.04 and 1 at 2.34 to 2.49 Å)", "Te3 and Te4": "3 O at 1.86 to 1.94 Å [TeO₃ trigonal pyramid]", "S": "4 O (1 at 1.47, 1 at 1.48 and 2 at 1.49 Å)", "O1": "1 Te at 1.89 Å and 3 Gd (1 at 2.39, 1 at 2.49 and 1 at 2.82 Å)", "O2 and O4": "1 S at 1.48 to 1.49 Å and 1 Gd at 2.34 to 2.48 Å", "O3": "2 Te at 1.89 and 2.49 Å and 2 Gd at 2.47 and 2.50 Å", "O5 and O8": "1 S at 1.47 to 1.49 Å", "O6 and O14": "1 Te at 1.84 to 1.86 Å and 1 Gd at 2.19 to 2.39 Å", "O7, O10 and O12": "1 Te at 1.87 Å and 2 Gd at 2.33 to 2.47 Å", "O9": "2 Te at 1.87 and 2.34 Å and 1 Gd at 2.46 Å", "O11 and O13": "2 Te at 1.92 to 2.04 Å (132 to 136° apart)"}, "shortest_distances_of_other_pairs_Å": {"Gd–Gd": 3.79}, "lowest_mixture_of_other_formulas": [{"formula": "Gd2Te4O11", "space_group": "C2/c", "share_of_atoms": 0.54, "formation_energy_eV_per_atom": -1.962, "structure_is_from": "the Materials Project"}, {"formula": "Gd2(SO4)3", "space_group": "C2/c", "share_of_atoms": 0.27, "formation_energy_eV_per_atom": -2.289, "structure_is_by_analogy": true}, {"formula": "TeO2", "space_group": "P4_32_12", "share_of_atoms": 0.191, "formation_energy_eV_per_atom": -1.056, "structure_is_from": "the Materials Project"}], "energy_above_that_mixture_meV_per_atom": -15}, "measured": ["Measured at 100 K: a = 6.858 Å, b = 9.345 Å, c = 9.920 Å, α = 89.74°, β = 72.41° and γ = 87.50° (Lin et al., Inorganic Chemistry, 2014; COD 4340764). The relaxed volume is 2.4% larger. In the measured cell, the relaxed fractional coordinates put every atom within 0.11 Å of its measured place.", "Measured: volume 14.42 Å³/atom (100 K, diffraction)."], "structure": {"cell": {"a": 6.893, "b": 9.419, "c": 10.004, "alpha": 90.07, "beta": 72.78, "gamma": 88.22}, "sites": [["Gd", "2i", 0.1324, 0.197, 0.4189], ["Gd", "2i", 0.2594, 0.9761, 0.7198], ["Te", "2i", 0.1261, 0.2523, 0.0432], ["Te", "2i", 0.2599, 0.8933, 0.2153], ["Te", "2i", 0.4281, 0.6371, 0.8592], ["Te", "2i", 0.4432, 0.6951, 0.458], ["S", "2i", 0.0213, 0.4541, 0.7169], ["O", "2i", 0.0193, 0.9222, 0.3661], ["O", "2i", 0.0344, 0.3823, 0.5832], ["O", "2i", 0.0828, 0.1221, 0.1921], ["O", "2i", 0.0879, 0.4057, 0.2794], ["O", "2i", 0.09, 0.6293, 0.1621], ["O", "2i", 0.1822, 0.1157, 0.9045], ["O", "2i", 0.2197, 0.8051, 0.5629], ["O", "2i", 0.2304, 0.4791, 0.7228], ["O", "2i", 0.2254, 0.7804, 0.8864], ["O", "2i", 0.3671, 0.1631, 0.5599], ["O", "2i", 0.3895, 0.7317, 0.2813], ["O", "2i", 0.3987, 0.0238, 0.2913], ["O", "2i", 0.4207, 0.2543, 0.0451], ["O", "2i", 0.4453, 0.3137, 0.3258]], "relaxed_in": "r²SCAN", "before_relaxation": {"source": "a measured one from the Crystallography Open Database", "space_group": "P-1", "cell": {"a": 6.858, "b": 9.345, "c": 9.92, "alpha": 89.74, "beta": 72.41, "gamma": 87.5}, "sites": [["Gd", "2i", 0.1341, 0.1972, 0.4171], ["Gd", "2i", 0.2659, 0.9699, 0.7174], ["Te", "2i", 0.125, 0.2523, 0.0388], ["Te", "2i", 0.2572, 0.8918, 0.2129], ["Te", "2i", 0.4301, 0.637, 0.8645], ["Te", "2i", 0.4464, 0.694, 0.4555], ["S", "2i", 0.0214, 0.4536, 0.7204], ["O", "2i", 0.0145, 0.9225, 0.3657], ["O", "2i", 0.0466, 0.384, 0.5837], ["O", "2i", 0.0821, 0.1227, 0.19], ["O", "2i", 0.0912, 0.4069, 0.2767], ["O", "2i", 0.0947, 0.6325, 0.1613], ["O", "2i", 0.1826, 0.1167, 0.9005], ["O", "2i", 0.2153, 0.7994, 0.5636], ["O", "2i", 0.2255, 0.4782, 0.7338], ["O", "2i", 0.2247, 0.7803, 0.8934], ["O", "2i", 0.3758, 0.1583, 0.556], ["O", "2i", 0.3895, 0.7284, 0.2794], ["O", "2i", 0.3947, 0.0218, 0.2888], ["O", "2i", 0.4211, 0.2535, 0.0404], ["O", "2i", 0.4497, 0.3111, 0.3221]]}}, "notes_on_the_results": {"notes": ["DFT reaches this structure both by itself and after a learned potential has taken the relaxation's first steps. No distortion of lower symmetry was looked for, except any that an order of spins or orbitals brings, so the crystal may be unstable against one.", "The lowest orders that were compared lie within 1 meV per magnetic atom of each other, so in this method the crystal would order only below about 10 K, if at all, unless other pairs of spins couple more strongly.", "Through its 9 O, Gd1 shares faces with 1 Gd and 1 Te, edges with 2 Gd, and corners with 1 Gd, 5 Te and 2 S. Through its 7 O, Gd2 shares a face with 1 Gd, edges with 1 Gd and 2 Te, and corners with 1 Gd and 5 Te. Through its 3 to 4 O, each Te shares a face with 0 to 1 Gd, an edge with 0 to 1 Gd, and corners with 2 to 4 Gd and 1 to 3 Te (Te–O–Te 126 to 136°). Through its 4 O, S shares corners with 2 Gd.", "The formation energy is relative to ferromagnetic hcp Gd, trigonal Te, orthorhombic S₈ and O₂ molecules.", "The relaxed crystal is itself among the listed phases, and the Materials Project or the COD lists a sample in its space group.", "The magnetic order is undecided, since the lowest states are too close to rank with confidence. Its opposed Gd moments are equal, as in an antiferromagnet, and it counts as ferrimagnetic only because no symmetry relates their sites.", "The band gap is indirect, from the zone-boundary point k = (0.5, 0, 0.5) to a point near k = (−0.37, 0.17, 0.22). At their nearest, the two edges' k-points lie 0.28 Å⁻¹ apart. Both edges of the gap belong to the spin of the negative moments. The least direct gap within one spin lies at a point near k = (−0.43, 0.22, 0.27). Here k is in the reciprocal axes of the conventional cell."]}, "run_times": {"relaxation_and_ground_state": ["The learned potential PET-OMat, first guess at the structure, which DFT may not use (42 atoms): 16 s on 4 vCPUs (AMD EPYC).", "Our DFT code, r²SCAN single point, 43 runs (spin-polarised): from 9 s (42 atoms, 12 k-points, light settings) to 98 s (42 atoms, 72 k-points) on 16 vCPUs (AMD EPYC), summing to 16 min.", "Our DFT code, r²SCAN relaxation, 2 runs (42 atoms, spin-polarised): 44 s (12 k-points, 10 steps) and 56 s (20 k-points, 9 steps) on 16 vCPUs (AMD EPYC).", "Our DFT code, r²SCAN single point with band energies, 3 runs (42 atoms, spin-polarised): from 30 s (12 k-points, bands at 17 k-points) to 2.4 min (72 k-points, bands at 97 k-points) on 16 vCPUs (AMD EPYC), summing to 4.7 min.", "Our DFT code, r²SCAN+SOC single point with band energies (42 atoms, 12 k-points, bands at 17 k-points): 84 s on 16 vCPUs (AMD EPYC).", "Together these used 6.4 vCPU-hours."]}}